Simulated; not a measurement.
{"formula": "Na2USb2S6", "space_group": "C2/m", "property": "effective masses", "method": {"name": "r²SCAN+rVV10 without spin–orbit coupling or phonons, as the bare bands' conductivity masses, averaged over each edge's carriers at 300 K", "program": "The DFT code and BoltzTraP2 26.3.1"}, "notes": ["A carrier's mass is the harmonic mean over directions.", "The distance to the next band is the least at one k-point, among the states within 0.1 eV of the edge.", "The masses are averaged over magnetic domains.", "The moments are held in their order, which a real crystal may have lost at 300 K. Another order, even of nearly the same energy, can halve or double a heavy mass.", "Values are capped at 50 mₑ. A heavier mass is only rough, and the interpolation's noise can make it far too light.", "In reality an actinide's 5f bands are much changed by spin–orbit coupling and by correlation, which are left out, so the figures for any edge that is made of them are only a rough guide.", "The remaining notes are on the crystal's structure and ground state.", "A partly filled 5f shell has several states in r²SCAN, and a calculation can end in one that is up to 0.1 eV per atom above the lowest, with another gap and another ranking of the magnetic orders.", "The ground state's moments on uranium are the spins alone, without the orbital moments that spin–orbit coupling brings. The real moments on uranium, and their order, may be quite different, or they may vanish.", "r²SCAN puts the filled 5f levels of uranium too high and the empty ones too low, so the real gap may be much wider than r²SCAN's.", "r²SCAN+rVV10 can choose the wrong magnetic order, or give one to a crystal that really has none."], "caution": "Some of these results are doubtful; see the notes after them.", "structure": {"cell": {"a": 6.927, "b": 11.977, "c": 6.972, "beta": 109.94}, "sites": [["Na", "4g", 0, 0.1692, 0], ["U", "2c", 0, 0, 0.5], ["Sb", "4h", 0, 0.3301, 0.5], ["S", "4i", 0.2406, 0, 0.2719], ["S", "8j", 0.2397, 0.1687, 0.726]], "relaxed_in": "r²SCAN+rVV10", "starting_structure": "a calculated one from the Alexandria database"}, "values": {"electron_mass_mₑ": 23, "electron_masses_by_direction_mₑ": {"at 8° from the normal to the bc plane": 13, "along b": 26, "at 8° from c": "over 50"}, "electron_density_of_states_mass_mₑ": 13, "effective_density_of_conduction_states_at_300_K_per_cm3": 1.2e+21, "distance_to_the_next_conduction_band_of_its_spin_eV": 0.27, "hole_mass_mₑ": 2.8, "hole_masses_by_direction_mₑ": {"along b": 1.3, "at 2° from a": 3.6, "at 2° from the normal to the ab plane": "over 50"}, "hole_density_of_states_mass_mₑ": 4.8, "effective_density_of_valence_states_at_300_K_per_cm3": 2.6e+20, "distance_to_the_next_valence_band_of_its_spin_eV": 0.1}, "ground_state": {"method": "r²SCAN+rVV10", "program": "dft", "energy_above_hull_meV_per_atom": 52, "magnetic_order": "antiferromagnetic"}, "notes_on_the_results": {"notes": ["Electrons: 12.9 mₑ at 8° from the normal to the bc plane, 26.0 along b and 57 at 8° from c, with a harmonic mean of 22.5. Their density-of-states mass, with all bands and valleys, is 13.2 mₑ. At the edge's own wavevector, the next band of its spin lies 0.34 eV higher. Among the states within 0.1 eV of the edge, that vertical distance falls to about 0.27 eV.", "Holes: 1.27 mₑ along b, 3.63 at 2° from a and 55 at 2° from the normal to the ab plane, with a harmonic mean of 2.78. Their density-of-states mass, with all bands and valleys, is 4.81 mₑ. At the edge's own wavevector, the next band of its spin lies 0.24 eV lower. Among the states within 0.1 eV of the edge, that vertical distance falls to about 0.10 eV.", "The gap of these bands, 0.74 eV, is well under HSE06's, 2.11, so their edges may be other states than the real ones, or have other shapes.", "The magnetic cell is twice as large as the crystal's primitive cell. That folds the bands, so the next band can be the same one, brought from another wavevector.", "The remaining notes are on the crystal's structure and ground state.", "In its magnetic order, a distortion shifts atoms by up to 0.02 Å, which is averaged out in the structure that is given."], "on_the_method": {"known_error": "We have no test on magnets or on bands as narrow as its electrons', whose masses depend strongly on the functional, and whose real carriers often hop as small polarons."}}, "run_times": {"this_property": ["r²SCAN+rVV10 single point with band energies, 5 runs (22 atoms, 90 k-points, spin-polarised): from 98 s (bands at 294 k-points) to 3.3 min (bands at 320 k-points) on 16 vCPUs (Intel Xeon), summing to 12 min.", "BoltzTraP2, band interpolation and Boltzmann transport (22 atoms, 8 bands, 583 irreducible k-points): 5 s on 4 vCPUs (Intel Xeon).", "Together these used 3.2 vCPU-hours."]}}